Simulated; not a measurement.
{"material": "amorphous Ti₀.₆Zn₀.₄O₁.₆ on SiGe", "family": "amorphous insulators on silicon, germanium and other cubic channels", "design": {"channel": "SiGe", "host": "Ti", "guest": "Zn", "share": 0.4, "nitrogen": 0}, "what": "one periodic stack of amorphous Ti₀.₆Zn₀.₄O₁.₆ and SiGe(001), with two interfaces", "formula": "Ti30Zn20Ge44O96Si44", "method": "A stack is periodic, with two abrupt interfaces on SiGe(001), and has no native oxide, interlayer, hydrogen or fixed charge. The insulator has just enough extra anions to take the electrons of the faces' cut bonds. The channel is an unstrained, ordered cell of eight atoms, and not a random alloy. The insulator was melted and quenched between the faces by the learned potential PET-MAD, with every mass set to 25 u, under restraints that keep the channel whole, its back bonds free of anions, the anions apart and the film unpolarised. Then r²SCAN relaxed it for up to about eight steps at one k-point, with the channel's inner planes held, and lined up the two sides by the potentials at their atoms. The insulator's edges are medians over 6 cells of the glass alone, which PET-MAD quenched and r²SCAN relaxed. They are from PBE0 with 1/ε∞ of exact exchange, in one snapshot of PET-MAD's zero-point and 300 K vibrations. The channel's edges are HSE06's at r²SCAN's lattice, with the valence edge raised as spin–orbit coupling raises r²SCAN's. The code is our DFT code, but for the channel's lattice and spin–orbit shift and the glass's ε∞, which are VASP's.", "check_against_measurements": {"summary": "This method failed its check, against internal photoemission from one group on 12 channels and photoemission from seven groups on silicon. Between channels, a change in the insulator's conduction edge over the channel's valence edge was 0.68 eV off (root mean square), where 0.5 was allowed and predicting no change gives 0.70. A change of insulator was 0.69 eV off for electrons, against 0.64, and 0.87 for holes, against 0.92. Without silica, both were about twice as far off as predicting no change. Against internal photoemission, the conduction edges of insulators other than silica lay 0.5 eV too low on silicon, on average, and 0.5 eV too high on germanium. Barriers for holes were 0.7 eV too high on average, and Al₂O₃'s and HfO₂'s on silicon 0.9 to 2.3 eV too high. Nine of the alloy channels weren't compared, SiGe among them. The channel's gap, which the barrier for electrons subtracts, is unchecked, as are the density, the permittivity and the bonds.", "properties": {}}, "caveats": ["The potential feels no long-range field, and it sets where the ions near the interface end up, and so the interface's dipole. Melting eight pairs again in r²SCAN moved their mean barriers by up to 0.7 eV, and the standard errors leave that out.", "A stack has a gap if r²SCAN gives it over 0.3 eV at its one k-point. The others are averaged in, and the mean is unsound if they are the majority.", "By our own rule, a cell is partly crystallised if its cations' strongest Bragg peak is over half a perfect crystal's. Glassy ones have 0.15 to 0.4 of it, and some lie between.", "The hybrid's gaps of these glasses can miss those of real films by about 2 eV either way. Silica's is 9.9 eV against a measured 8.9 (Afanas'ev and Stesmans, 2000)."], "this_stack": {"electron_barrier_ev": 0.62, "hole_barrier_ev": 3.431, "r2scan_gap_at_one_k_point_ev": 0.741}, "mean_of_all_stacks": {"electron_barrier_ev": 0.916, "hole_barrier_ev": 3.134, "percent_with_a_gap": 100.0}, "partly_crystallised": false, "strongest_bragg_peak_of_the_cations": 0.228, "mean_atom_of_the_channel_faces": {"bonds_to_insulator_anions": 2.062, "bonds_to_insulator_cations": 0.0, "bonds_along_the_face": 0.0, "share_with_under_four_bonds": 0.0}, "largest_force_left_ev_angstrom": 0.179, "quench_ps": 14.4, "structure_from_learned_potential": {"lattice_angstrom": [[11.106, 0.0, 0.0], [0.0, 11.106, 0.0], [0.0, 0.0, 31.388]], "sites_fractional": [["Si", 0.0179, 0.0171, 0.4439], ["Ge", 0.2069, 0.2484, 0.4446], ["Si", 0.9648, 0.47, 0.4351], ["Ge", 0.2626, 0.7447, 0.4433], ["Si", 0.4701, 0.962, 0.4505], ["Ge", 0.7673, 0.2558, 0.435], ["Si", 0.526, 0.5244, 0.4438], ["Ge", 0.7237, 0.7469, 0.4369], ["Si", 0.1079, 0.3724, 0.3923], ["Ge", 0.3756, 0.1266, 0.408], ["Si", 0.1203, 0.87, 0.402], ["Ge", 0.3822, 0.6172, 0.3972], ["Si", 0.6184, 0.3758, 0.3992], ["Ge", 0.8864, 0.1174, 0.3943], ["Si", 0.6043, 0.8816, 0.3963], ["Ge", 0.8708, 0.6266, 0.3967], ["Si", 0.9995, 0.2437, 0.3498], ["Ge", 0.248, 0.0015, 0.358], ["Si", 0.0025, 0.7495, 0.3552], ["Ge", 0.2454, 0.4987, 0.354], ["Si", 0.4978, 0.2459, 0.3573], ["Ge", 0.7434, 0.9989, 0.3542], ["Si", 0.4983, 0.7473, 0.3525], ["Ge", 0.7419, 0.4996, 0.3535], ["Si", 0.1223, 0.125, 0.3096], ["Ge", 0.3778, 0.375, 0.3096], ["Si", 0.1223, 0.625, 0.3096], ["Ge", 0.3778, 0.875, 0.3096], ["Si", 0.6223, 0.125, 0.3096], ["Ge", 0.8778, 0.375, 0.3096], ["Si", 0.6223, 0.625, 0.3096], ["Ge", 0.8778, 0.875, 0.3096], ["Si", 0.0027, 0.0, 0.2654], ["Ge", 0.2472, 0.25, 0.2654], ["Si", 0.0027, 0.5, 0.2654], ["Ge", 0.2472, 0.75, 0.2654], ["Si", 0.5027, 0.0, 0.2654], ["Ge", 0.7472, 0.25, 0.2654], ["Si", 0.5027, 0.5, 0.2654], ["Ge", 0.7472, 0.75, 0.2654], ["Si", 0.1223, 0.375, 0.2211], ["Ge", 0.3778, 0.125, 0.2211], ["Si", 0.1223, 0.875, 0.2211], ["Ge", 0.3778, 0.625, 0.2211], ["Si", 0.6223, 0.375, 0.2211], ["Ge", 0.8778, 0.125, 0.2211], ["Si", 0.6223, 0.875, 0.2211], ["Ge", 0.8778, 0.625, 0.2211], ["Si", 0.0027, 0.25, 0.1769], ["Ge", 0.2472, 0.0, 0.1769], ["Si", 0.0027, 0.75, 0.1769], ["Ge", 0.2472, 0.5, 0.1769], ["Si", 0.5027, 0.25, 0.1769], ["Ge", 0.7472, 0.0, 0.1769], ["Si", 0.5027, 0.75, 0.1769], ["Ge", 0.7472, 0.5, 0.1769], ["Si", 0.1223, 0.125, 0.1327], ["Ge", 0.3778, 0.375, 0.1327], ["Si", 0.1223, 0.625, 0.1327], ["Ge", 0.3778, 0.875, 0.1327], ["Si", 0.6223, 0.125, 0.1327], ["Ge", 0.8778, 0.375, 0.1327], ["Si", 0.6223, 0.625, 0.1327], ["Ge", 0.8778, 0.875, 0.1327], ["Si", 0.0069, 0.0006, 0.0874], ["Ge", 0.2489, 0.2467, 0.0862], ["Si", 0.0022, 0.506, 0.0883], ["Ge", 0.2501, 0.748, 0.0854], ["Si", 0.5038, 0.0068, 0.0868], ["Ge", 0.75, 0.2448, 0.0876], ["Si", 0.5007, 0.5085, 0.089], ["Ge", 0.7472, 0.7482, 0.0876], ["Si", 0.1288, 0.3858, 0.0443], ["Ge", 0.3864, 0.1322, 0.0391], ["Si", 0.1223, 0.875, 0.0414], ["Ge", 0.3995, 0.6427, 0.0392], ["Si", 0.6213, 0.3796, 0.0491], ["Ge", 0.8956, 0.1341, 0.0413], ["Si", 0.6325, 0.8872, 0.0433], ["Ge", 0.8968, 0.6463, 0.0431], ["Si", 0.9922, 0.2887, 0.9984], ["Ge", 0.2712, 0.9828, 0.9952], ["Si", 0.0167, 0.7927, 0.9813], ["Ge", 0.2805, 0.4921, 0.0008], ["Si", 0.4961, 0.2853, 0.9989], ["Ge", 0.7876, 0.986, 0.9978], ["Si", 0.5042, 0.7999, 0.992], ["Ge", 0.7672, 0.4934, 0.0097], ["O", 0.4752, 0.0493, 0.658], ["Ti", 0.4859, 0.7744, 0.5929], ["O", 0.5371, 0.9881, 0.4958], ["Ti", 0.6293, 0.0042, 0.8381], ["O", 0.0736, 0.0497, 0.6821], ["O", 0.4314, 0.5987, 0.8985], ["Ti", 0.4233, 0.6571, 0.8432], ["Ti", 0.441, 0.5511, 0.5441], ["O", 0.154, 0.2915, 0.6819], ["O", 0.9099, 0.9341, 0.7405], ["O", 0.2724, 0.0777, 0.8476], ["O", 0.107, 0.6744, 0.7836], ["O", 0.9669, 0.1347, 0.5472], ["O", 0.0926, 0.6318, 0.5578], ["O", 0.1781, 0.2764, 0.5925], ["O", 0.0095, 0.1436, 0.7668], ["O", 0.874, 0.3699, 0.4552], ["O", 0.3099, 0.7804, 0.8419], ["O", 0.3878, 0.878, 0.9764], ["Ti", 0.8632, 0.4527, 0.5686], ["O", 0.7192, 0.1063, 0.8059], ["O", 0.7277, 0.1577, 0.7221], ["O", 0.4476, 0.2066, 0.7983], ["O", 0.7982, 0.8228, 0.6631], ["Zn", 0.2294, 0.7317, 0.7438], ["O", 0.1624, 0.4991, 0.6343], ["O", 0.6312, 0.3865, 0.7941], ["O", 0.7335, 0.0668, 0.6347], ["O", 0.7307, 0.0162, 0.9454], ["O", 0.9338, 0.9948, 0.6065], ["Zn", 0.8398, 0.0913, 0.7628], ["O", 0.1137, 0.1195, 0.4592], ["Ti", 0.7899, 0.9038, 0.6129], ["Ti", 0.8316, 0.7958, 0.7199], ["O", 0.3957, 0.3837, 0.9795], ["O", 0.6673, 0.5518, 0.8662], ["Zn", 0.3675, 0.4329, 0.9137], ["O", 0.011, 0.4169, 0.5421], ["O", 0.555, 0.9347, 0.7198], ["O", 0.9082, 0.6555, 0.7276], ["O", 0.4954, 0.356, 0.8758], ["O", 0.1351, 0.8281, 0.9529], ["O", 0.7873, 0.5504, 0.5367], ["Ti", 0.1367, 0.1199, 0.8189], ["O", 0.8907, 0.8707, 0.9739], ["O", 0.1287, 0.8534, 0.714], ["O", 0.9693, 0.4187, 0.7977], ["Zn", 0.2156, 0.7652, 0.5441], ["Ti", 0.134, 0.5097, 0.5173], ["O", 0.3922, 0.5427, 0.807], ["Ti", 0.6339, 0.1266, 0.6773], ["O", 0.4801, 0.4281, 0.5786], ["O", 0.1263, 0.9538, 0.7975], ["O", 0.8147, 0.7086, 0.8966], ["O", 0.4964, 0.21, 0.7171], ["Ti", 0.577, 0.0085, 0.553], ["O", 0.0851, 0.4781, 0.7298], ["Ti", 0.2931, 0.3934, 0.6035], ["O", 0.549, 0.0907, 0.8771], ["Ti", 0.3866, 0.0861, 0.6129], ["Ti", 0.9741, 0.9506, 0.5477], ["O", 0.9126, 0.5499, 0.6139], ["O", 0.2397, 0.5324, 0.9476], ["Ti", 0.0658, 0.9889, 0.7387], ["O", 0.5116, 0.6695, 0.7356], ["O", 0.9557, 0.2298, 0.6287], ["Zn", 0.1371, 0.783, 0.8307], ["Zn", 0.7358, 0.8527, 0.9226], ["O", 0.2203, 0.0536, 0.622], ["Ti", 0.4497, 0.6034, 0.686], ["O", 0.0527, 0.1897, 0.864], ["O", 0.7458, 0.293, 0.8821], ["O", 0.3722, 0.4665, 0.6531], ["O", 0.0504, 0.5405, 0.4683], ["O", 0.5024, 0.7034, 0.6448], ["Ti", 0.9554, 0.6235, 0.9047], ["O", 0.186, 0.3301, 0.4932], ["Zn", 0.969, 0.3449, 0.8522], ["Ti", 0.7326, 0.6989, 0.8417], ["O", 0.2768, 0.4769, 0.5518], ["O", 0.5111, 0.1491, 0.5724], ["O", 0.3658, 0.8636, 0.4603], ["Zn", 0.0599, 0.3158, 0.7572], ["Zn", 0.2039, 0.6893, 0.9277], ["O", 0.2773, 0.2819, 0.9009], ["Ti", 0.3935, 0.9571, 0.7086], ["O", 0.6357, 0.8679, 0.5872], ["O", 0.2262, 0.0628, 0.948], ["Zn", 0.5162, 0.4981, 0.767], ["O", 0.3621, 0.8467, 0.7538], ["Ti", 0.2108, 0.4595, 0.6947], ["O", 0.5682, 0.7145, 0.8186], ["Ti", 0.6359, 0.3924, 0.8527], ["Zn", 0.6161, 0.2214, 0.7712], ["Zn", 0.4104, 0.2, 0.8614], ["O", 0.5916, 0.7631, 0.9519], ["O", 0.2937, 0.074, 0.7324], ["O", 0.3776, 0.255, 0.6303], ["O", 0.5833, 0.2404, 0.9629], ["Zn", 0.5906, 0.6028, 0.9252], ["O", 0.2385, 0.667, 0.492], ["Zn", 0.0899, 0.2515, 0.5377], ["Ti", 0.1101, 0.1881, 0.643], ["O", 0.3156, 0.8744, 0.6656], ["Ti", 0.4708, 0.3355, 0.6783], ["O", 0.2869, 0.6133, 0.7049], ["O", 0.091, 0.7758, 0.6319], ["O", 0.0558, 0.2484, 0.954], ["O", 0.7098, 0.1585, 0.4727], ["Ti", 0.3457, 0.2218, 0.7553], ["O", 0.4273, 0.9388, 0.5795], ["O", 0.7126, 0.8715, 0.8581], ["O", 0.8609, 0.6456, 0.8132], ["O", 0.6269, 0.6258, 0.4529], ["O", 0.7074, 0.5135, 0.9568], ["O", 0.9418, 0.4623, 0.8954], ["O", 0.5471, 0.469, 0.7027], ["Ti", 0.158, 0.9084, 0.6561], ["O", 0.8646, 0.8227, 0.5649], ["O", 0.4657, 0.4929, 0.4894], ["O", 0.7406, 0.8222, 0.4863], ["O", 0.353, 0.6942, 0.5718], ["O", 0.2038, 0.2469, 0.7884], ["Zn", 0.3375, 0.9376, 0.8146], ["O", 0.335, 0.3697, 0.7257], ["O", 0.121, 0.9042, 0.5453], ["O", 0.9882, 0.6565, 0.9604], ["Ti", 0.9792, 0.5784, 0.774], ["Ti", 0.855, 0.1566, 0.5916], ["O", 0.0855, 0.6859, 0.8781], ["O", 0.5642, 0.668, 0.5535], ["Ti", 0.0593, 0.6189, 0.6141], ["Zn", 0.5978, 0.3005, 0.587], ["O", 0.6098, 0.2735, 0.6503], ["Zn", 0.7622, 0.0028, 0.4891], ["O", 0.7144, 0.7968, 0.7592], ["O", 0.7415, 0.0436, 0.5523], ["Ti", 0.1633, 0.1811, 0.9161], ["Zn", 0.6582, 0.159, 0.9187], ["O", 0.8739, 0.3727, 0.9857], ["O", 0.9419, 0.9673, 0.4848], ["Zn", 0.7381, 0.716, 0.5368], ["Ti", 0.5483, 0.8144, 0.7626], ["O", 0.5121, 0.9421, 0.805], ["Zn", 0.805, 0.3928, 0.9272], ["O", 0.7714, 0.3056, 0.5763]]}, "structure_after_r2scan": {"lattice_angstrom": [[11.106, 0.0, 0.0], [0.0, 11.106, 0.0], [0.0, 0.0, 31.388]], "sites_fractional": [["Si", 0.0187, 0.0134, 0.4449], ["Ge", 0.2054, 0.2426, 0.4438], ["Si", 0.9623, 0.4657, 0.4356], ["Ge", 0.2642, 0.7422, 0.4434], ["Si", 0.469, 0.9574, 0.4505], ["Ge", 0.7678, 0.2517, 0.4368], ["Si", 0.527, 0.5193, 0.4437], ["Ge", 0.7207, 0.7414, 0.4373], ["Si", 0.1071, 0.3694, 0.393], ["Ge", 0.376, 0.1243, 0.4093], ["Si", 0.121, 0.8669, 0.4031], ["Ge", 0.3828, 0.615, 0.3977], ["Si", 0.6206, 0.3708, 0.4003], ["Ge", 0.8861, 0.1154, 0.3954], ["Si", 0.6039, 0.8773, 0.3969], ["Ge", 0.8708, 0.626, 0.398], ["Si", 0.9979, 0.2422, 0.3499], ["Ge", 0.2473, 0.9997, 0.3584], ["Si", 0.0015, 0.7489, 0.3552], ["Ge", 0.2446, 0.4967, 0.3539], ["Si", 0.4975, 0.2456, 0.3573], ["Ge", 0.7426, 0.997, 0.3542], ["Si", 0.4971, 0.7457, 0.3523], ["Ge", 0.7416, 0.4981, 0.354], ["Si", 0.1223, 0.125, 0.3096], ["Ge", 0.3778, 0.375, 0.3096], ["Si", 0.1223, 0.625, 0.3096], ["Ge", 0.3778, 0.875, 0.3096], ["Si", 0.6223, 0.125, 0.3096], ["Ge", 0.8778, 0.375, 0.3096], ["Si", 0.6223, 0.625, 0.3096], ["Ge", 0.8778, 0.875, 0.3096], ["Si", 0.0027, 0.0, 0.2654], ["Ge", 0.2472, 0.25, 0.2654], ["Si", 0.0027, 0.5, 0.2654], ["Ge", 0.2472, 0.75, 0.2654], ["Si", 0.5027, 0.0, 0.2654], ["Ge", 0.7472, 0.25, 0.2654], ["Si", 0.5027, 0.5, 0.2654], ["Ge", 0.7472, 0.75, 0.2654], ["Si", 0.1223, 0.375, 0.2211], ["Ge", 0.3778, 0.125, 0.2211], ["Si", 0.1223, 0.875, 0.2211], ["Ge", 0.3778, 0.625, 0.2211], ["Si", 0.6223, 0.375, 0.2211], ["Ge", 0.8778, 0.125, 0.2211], ["Si", 0.6223, 0.875, 0.2211], ["Ge", 0.8778, 0.625, 0.2211], ["Si", 0.0027, 0.25, 0.1769], ["Ge", 0.2472, 0.0, 0.1769], ["Si", 0.0027, 0.75, 0.1769], ["Ge", 0.2472, 0.5, 0.1769], ["Si", 0.5027, 0.25, 0.1769], ["Ge", 0.7472, 0.0, 0.1769], ["Si", 0.5027, 0.75, 0.1769], ["Ge", 0.7472, 0.5, 0.1769], ["Si", 0.1223, 0.125, 0.1327], ["Ge", 0.3778, 0.375, 0.1327], ["Si", 0.1223, 0.625, 0.1327], ["Ge", 0.3778, 0.875, 0.1327], ["Si", 0.6223, 0.125, 0.1327], ["Ge", 0.8778, 0.375, 0.1327], ["Si", 0.6223, 0.625, 0.1327], ["Ge", 0.8778, 0.875, 0.1327], ["Si", 0.0087, 0.9999, 0.0886], ["Ge", 0.2487, 0.2452, 0.0871], ["Si", 0.0033, 0.5033, 0.0885], ["Ge", 0.2479, 0.7498, 0.0858], ["Si", 0.5032, 0.0048, 0.0875], ["Ge", 0.751, 0.243, 0.0883], ["Si", 0.5008, 0.5077, 0.089], ["Ge", 0.7502, 0.7447, 0.0877], ["Si", 0.1261, 0.3796, 0.0446], ["Ge", 0.3819, 0.1273, 0.0398], ["Si", 0.1158, 0.8715, 0.042], ["Ge", 0.3927, 0.6378, 0.0388], ["Si", 0.6211, 0.3763, 0.0502], ["Ge", 0.8927, 0.1271, 0.0417], ["Si", 0.628, 0.8782, 0.0451], ["Ge", 0.8934, 0.6348, 0.0415], ["Si", 0.989, 0.2809, 0.9995], ["Ge", 0.2654, 0.9756, 0.9974], ["Si", 0.9991, 0.7631, 0.9873], ["Ge", 0.2776, 0.4821, 0.001], ["Si", 0.4957, 0.2789, 0.0023], ["Ge", 0.7851, 0.9702, 0.0018], ["Si", 0.4987, 0.7913, 0.9939], ["Ge", 0.7641, 0.4826, 0.0078], ["O", 0.4804, 0.0285, 0.6592], ["Ti", 0.4898, 0.7558, 0.5928], ["O", 0.5401, 0.982, 0.4958], ["Ti", 0.6306, 0.9969, 0.8382], ["O", 0.0752, 0.0284, 0.6835], ["O", 0.4317, 0.5791, 0.8984], ["Ti", 0.4173, 0.6396, 0.844], ["Ti", 0.4429, 0.5342, 0.5443], ["O", 0.1584, 0.2714, 0.6819], ["O", 0.9035, 0.9143, 0.7417], ["O", 0.2751, 0.0593, 0.8455], ["O", 0.1125, 0.6535, 0.786], ["O", 0.9721, 0.1181, 0.5498], ["O", 0.0967, 0.6157, 0.5591], ["O", 0.1808, 0.2557, 0.5923], ["O", 0.01, 0.1266, 0.7667], ["O", 0.8722, 0.3675, 0.4569], ["O", 0.3071, 0.7654, 0.8424], ["O", 0.3892, 0.8794, 0.9787], ["Ti", 0.8668, 0.4363, 0.5694], ["O", 0.7212, 0.0997, 0.8064], ["O", 0.7294, 0.1415, 0.7221], ["O", 0.4499, 0.1925, 0.7988], ["O", 0.7954, 0.8022, 0.6657], ["Zn", 0.2343, 0.7101, 0.7461], ["O", 0.1646, 0.4799, 0.6353], ["O", 0.6294, 0.3739, 0.7917], ["O", 0.7376, 0.0491, 0.6356], ["O", 0.7206, 0.995, 0.9496], ["O", 0.934, 0.9751, 0.6073], ["Zn", 0.8405, 0.0769, 0.7631], ["O", 0.1108, 0.1176, 0.4628], ["Ti", 0.7919, 0.8828, 0.6146], ["Ti", 0.8253, 0.7747, 0.7229], ["O", 0.396, 0.3748, 0.9816], ["O", 0.6632, 0.5429, 0.862], ["Zn", 0.3711, 0.4149, 0.9149], ["O", 0.0146, 0.4001, 0.5437], ["O", 0.5626, 0.9065, 0.7207], ["O", 0.9068, 0.6396, 0.7315], ["O", 0.504, 0.3393, 0.8767], ["O", 0.1308, 0.7905, 0.9647], ["O", 0.7905, 0.535, 0.5379], ["Ti", 0.1366, 0.1027, 0.8193], ["O", 0.8801, 0.8533, 0.9764], ["O", 0.1315, 0.8344, 0.7171], ["O", 0.9687, 0.4016, 0.7982], ["Zn", 0.2171, 0.7489, 0.5435], ["Ti", 0.1353, 0.4936, 0.5166], ["O", 0.3892, 0.5279, 0.8061], ["Ti", 0.6372, 0.1114, 0.6768], ["O", 0.4822, 0.4086, 0.5783], ["O", 0.1149, 0.9373, 0.7991], ["O", 0.7943, 0.6972, 0.8958], ["O", 0.4993, 0.1924, 0.7173], ["Ti", 0.5806, 0.9925, 0.5531], ["O", 0.088, 0.4604, 0.7305], ["Ti", 0.2955, 0.3744, 0.6036], ["O", 0.5391, 0.073, 0.8784], ["Ti", 0.3907, 0.065, 0.6138], ["Ti", 0.9734, 0.9323, 0.5481], ["O", 0.9161, 0.5303, 0.6153], ["O", 0.2369, 0.5109, 0.9469], ["Ti", 0.0598, 0.9681, 0.7398], ["O", 0.5165, 0.6502, 0.7359], ["O", 0.9581, 0.2077, 0.6312], ["Zn", 0.1332, 0.7759, 0.8307], ["Zn", 0.7344, 0.8357, 0.9259], ["O", 0.225, 0.0329, 0.6246], ["Ti", 0.4508, 0.5846, 0.6856], ["O", 0.0555, 0.1718, 0.8648], ["O", 0.7696, 0.299, 0.873], ["O", 0.3749, 0.4489, 0.6527], ["O", 0.0451, 0.5324, 0.4711], ["O", 0.5053, 0.6843, 0.6447], ["Ti", 0.9427, 0.6146, 0.8983], ["O", 0.1892, 0.3253, 0.4935], ["Zn", 0.9388, 0.3235, 0.8519], ["Ti", 0.7298, 0.6934, 0.8392], ["O", 0.279, 0.4629, 0.5539], ["O", 0.5162, 0.1311, 0.5748], ["O", 0.3642, 0.8611, 0.4628], ["Zn", 0.0603, 0.3001, 0.7586], ["Zn", 0.1809, 0.6631, 0.9299], ["O", 0.2826, 0.2614, 0.9025], ["Ti", 0.4003, 0.9363, 0.7103], ["O", 0.6372, 0.8548, 0.5889], ["O", 0.2147, 0.0446, 0.9478], ["Zn", 0.5112, 0.481, 0.7662], ["O", 0.3669, 0.8262, 0.7559], ["Ti", 0.2113, 0.4396, 0.6952], ["O", 0.5584, 0.708, 0.8214], ["Ti", 0.6396, 0.3824, 0.8501], ["Zn", 0.6179, 0.2091, 0.7699], ["Zn", 0.4085, 0.1903, 0.861], ["O", 0.5838, 0.7497, 0.9537], ["O", 0.3023, 0.0535, 0.7337], ["O", 0.3796, 0.2355, 0.6316], ["O", 0.5856, 0.2362, 0.9657], ["Zn", 0.5914, 0.5927, 0.9237], ["O", 0.2392, 0.6563, 0.4911], ["Zn", 0.0921, 0.2353, 0.5359], ["Ti", 0.1136, 0.1682, 0.643], ["O", 0.319, 0.853, 0.6686], ["Ti", 0.4721, 0.3171, 0.6781], ["O", 0.2906, 0.5926, 0.7064], ["O", 0.0932, 0.755, 0.6351], ["O", 0.0544, 0.2391, 0.9554], ["O", 0.718, 0.1575, 0.4772], ["Ti", 0.3472, 0.204, 0.7558], ["O", 0.4294, 0.9226, 0.5801], ["O", 0.7139, 0.866, 0.8571], ["O", 0.8735, 0.6307, 0.8197], ["O", 0.6269, 0.62, 0.4559], ["O", 0.7038, 0.4977, 0.9547], ["O", 0.9476, 0.4529, 0.8946], ["O", 0.5474, 0.4513, 0.7025], ["Ti", 0.1611, 0.8877, 0.6589], ["O", 0.8647, 0.8032, 0.5667], ["O", 0.4665, 0.4827, 0.4894], ["O", 0.7421, 0.8144, 0.4874], ["O", 0.356, 0.6796, 0.5715], ["O", 0.2048, 0.2293, 0.788], ["Zn", 0.3494, 0.9196, 0.8184], ["O", 0.3376, 0.3515, 0.7258], ["O", 0.1201, 0.8859, 0.548], ["O", 0.9668, 0.6434, 0.9544], ["Ti", 0.9816, 0.5618, 0.7776], ["Ti", 0.8578, 0.1378, 0.5927], ["O", 0.0792, 0.6859, 0.8786], ["O", 0.5682, 0.6501, 0.5548], ["Ti", 0.0622, 0.5997, 0.6147], ["Zn", 0.6022, 0.2848, 0.5863], ["O", 0.6126, 0.2578, 0.6504], ["Zn", 0.7639, 0.9968, 0.4885], ["O", 0.7191, 0.7693, 0.7679], ["O", 0.7447, 0.0281, 0.5529], ["Ti", 0.1588, 0.1696, 0.9172], ["Zn", 0.6058, 0.1075, 0.9313], ["O", 0.8712, 0.3631, 0.9851], ["O", 0.9447, 0.9588, 0.486], ["Zn", 0.741, 0.6998, 0.5349], ["Ti", 0.5496, 0.7927, 0.7644], ["O", 0.5181, 0.9338, 0.8038], ["Zn", 0.8077, 0.3827, 0.9255], ["O", 0.7762, 0.2893, 0.5787]]}, "definitions": "The barrier for holes is the channel's valence edge less the insulator's, and that for electrons is the insulator's conduction edge less the channel's. By our own rule, the glass's valence edge passes over one filled level for every 20 anions, which in oxides usually puts it 0.2 to 0.7 eV under the highest, and with nitrogen can put it further. Its conduction edge passes over up to as many empty levels that are spread over fewer than ten atoms.", "run_times": ["r²SCAN and HSE06 on the channel's crystal in our DFT code (8 atoms): 40 s on 16 vCPUs (AMD EPYC).", "melt, quench and vibrations of the glass with PET-MAD, 6 runs (117 atoms): 964 to 1,126 s each on 4 vCPUs (Intel Xeon).", "r²SCAN relaxation of the glass in our DFT code, 6 runs (117 atoms): 205 to 996 s each on 16 vCPUs (AMD EPYC, Intel Xeon).", "levels of the glass in our DFT code, once with HSE06 and twice with dielectric-dependent PBE0, 6 runs (117 atoms): 366 to 647 s each on 16 vCPUs (AMD EPYC, Intel Xeon).", "melt and quench of the insulator on the channel with PET-MAD, 10 runs (234 atoms): 597 to 1,031 s each on 16 vCPUs (AMD EPYC, Intel Xeon).", "r²SCAN relaxation of the stack in our DFT code, 10 runs (234 atoms): 188 to 335 s each on 16 vCPUs (AMD EPYC)."]}